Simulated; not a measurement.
{"formula": "C10H10ClNO4", "space_group": "P2_1/m", "property": "spin–orbit splittings at the band edges", "method": {"name": "r²SCAN with spin–orbit coupling", "program": "dft", "known_error": "In our tests on 11 semiconductors with no atom heavier than tellurium, r²SCAN's split-off energies were typically 5% under the measured ones (in Carrier and Wei, arXiv:cond-mat/0403409), while its gaps are usually too narrow, and its spin splittings have had only one test against measurement (Sakano et al., arXiv:1205.3005)."}, "notes": ["The bands, and so the gap, were made self-consistent with spin–orbit coupling, with no atom moved.", "The crystal has an inversion, which with time reversal keeps every level twofold, so no band's spins are split.", "Coordinates of k are in the reciprocal axes of the conventional cell.", "The remaining notes are on the crystal's structure and ground state.", "In a crystal of molecules, the gap in r²SCAN+rVV10 was typically 35 to 45% narrower than by G₀W₀ in our tests."], "structure": {"cell": {"a": 3.747, "b": 9.277, "c": 14.261, "beta": 90.45}, "sites": [["C", "2e", 0.0415, 0.25, 0.2189], ["C", "2e", 0.7617, 0.25, 0.0406], ["C", "4f", 0.0302, 0.6195, 0.8247], ["C", "4f", 0.1728, 0.6195, 0.9149], ["C", "4f", 0.1954, 0.1777, 0.5645], ["C", "4f", 0.3786, 0.0754, 0.6289], ["H", "2e", -0.0158, 0.25, 0.3615], ["H", "2e", 0.5683, 0.25, 0.7009], ["H", "4f", 0.0295, 0.0186, 0.2104], ["H", "4f", 0.0376, 0.1235, 0.5109], ["H", "4f", 0.232, 0.5185, 0.9495], ["H", "4f", 0.3469, 0.1599, 0.3294], ["O", "4f", 0.344, 0.5561, 0.6122], ["O", "4f", 0.4359, 0.6214, 0.3012], ["N", "2e", 0.187, 0.25, 0.3139], ["Cl", "2e", 0.6011, 0.25, 0.9259]], "relaxed_in": "r²SCAN+rVV10", "starting_structure": "a measured one from the Crystallography Open Database"}, "values": {"r²SCAN_gap_without_the_coupling_eV": 3.18, "r²SCAN_gap_with_the_coupling_eV": 3.18, "valence_top_at": "near k = (0.21, 0, 0.08)", "conduction_bottom_at": "zone-boundary point k = (0.5, 0, 0)", "valence_spin_splitting_meV": 0, "valence_spin_splitting_coefficient_α_eV_Å": 0, "conduction_spin_splitting_meV": 0, "conduction_spin_splitting_coefficient_α_eV_Å": 0}, "ground_state": {"method": "r²SCAN+rVV10", "program": "dft", "energy_above_hull_meV_per_atom": 229, "magnetic_order": "none"}, "notes_on_the_results": {"notes": ["Without the coupling, neither edge is a threefold level that lies clear of the other bands, so no split-off energy is given.", "The remaining notes are on the crystal's structure and ground state.", "Its volume ends 6% smaller than in the measured structure from which it began. The calculation leaves out thermal and zero-point expansion."]}, "run_times": {"this_property": ["r²SCAN single point, 2 runs (52 atoms): 9 s (20 k-points) and 19 s (84 k-points) on 16 vCPUs (Intel Xeon).", "r²SCAN single point with band energies, 2 runs (52 atoms, 20 k-points): 31 s (bands at 72 k-points) and 36 s (bands at 59 k-points) on 16 vCPUs (Intel Xeon).", "r²SCAN+SOC single point with band energies (52 atoms, 20 k-points, with a search for the band edges over many further k-points): 19 s on 16 vCPUs (Intel Xeon).", "Together these used 30 vCPU-minutes."]}}